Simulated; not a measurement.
{"formula": "Ni3Ge4", "space_group": "C2/m", "property": "electric field gradients and quadrupole couplings", "method": {"name": "r²SCAN", "program": "our DFT code", "known_error": "In our tests on 74 crystals, 83 quadrupole couplings of various elements lay typically 10% from the measured ones, and within 25% four times in five, though small ones can be far off."}, "notes": ["The gradients are for atoms at rest. Vzz is the tensor's principal value of largest size. A coupling is the size of eQVzz/h, for the isotope's tabulated quadrupole moment Q (Stone, IAEA, INDC(NDS)-0833, 2021). A site's number counts its element's sites in the structure's order."], "caution": "Some of these results are doubtful; see the notes after them.", "values": {"sites": {"Ni1": {"Vzz_1e21_V_per_m2": -2.69, "asymmetry": 0.01, "isotope": "61Ni", "quadrupole_coupling_size_MHz": 10.5, "highest_NQR_line_MHz": 5.27}, "Ni2": {"Vzz_1e21_V_per_m2": 2.18, "asymmetry": 0.16, "isotope": "61Ni", "quadrupole_coupling_size_MHz": 8.53, "highest_NQR_line_MHz": 4.28}, "Ge1": {"Vzz_1e21_V_per_m2": -10.5, "asymmetry": 0.24, "Vzz_axis": "at 24° to its shortest bond (to Ni)", "isotope": "73Ge", "quadrupole_coupling_size_MHz": 49.9, "highest_NQR_line_MHz": 8.28}, "Ge2": {"Vzz_1e21_V_per_m2": 6.44, "asymmetry": 0.91, "Vzz_axis": "towards a neighbouring Ni", "isotope": "73Ge", "quadrupole_coupling_size_MHz": 30.5, "highest_NQR_line_MHz": 4.73}}}, "structure": {"cell": {"a": 11.206, "b": 3.734, "c": 4.819, "beta": 102.93}, "sites": [["Ni", "2a", 0, 0, 0], ["Ni", "4i", 0.2106, 0, 0.3332], ["Ge", "4i", 0.1776, 0, 0.8207], ["Ge", "4i", 0.4341, 0, 0.6801]], "relaxed_in": "r²SCAN", "starting_structure": "a calculated one from the Alexandria database"}, "ground_state": {"method": "r²SCAN", "program": "our DFT code", "energy_above_hull_meV_per_atom": 37, "magnetic_order": "none"}, "notes_on_the_results": {"notes": ["By Löwdin's projections, Ge1's p orbital along the axis of Vzz holds 1.07 electrons, and the two across it 0.87 each on average; Ge2's p orbital along the axis of Vzz holds 0.89 electrons, and the two across it 0.95 each on average. These counts move charge from anions to cations, so they compare only between sites with like neighbours, and to about 0.03 electron. In our tests such counts followed large changes of a gradient, but not always those of about 10%.", "The gradient at Ni1 and Ni2 is less sure than the known error says. In our repeats of gradients over 0.3 × 10²¹ V/m² that passed our other checks, our DFT code's and VASP's sizes differed by over a quarter at 17 of 48 sites of Ni and 12 of 44 of Ir, against 4% of all others.", "At Ni1 and Ni2, a coarser mesh of k-points may change the gradient by up to a quarter, or by 0.04 × 10²¹ V/m² where it is small.", "Where the asymmetry is near 1, Vzz's sign and axis say little."]}, "run_times": {"this_property": ["Our DFT code, r²SCAN single point with electric field gradients, 2 runs (7 atoms): 13 s (2,080 k-points) and 29 s (4,680 k-points) on 16 vCPUs (AMD EPYC).", "Our DFT code, r²SCAN single point (7 atoms, 1,024 k-points): 14 s on 16 vCPUs (AMD EPYC).", "Together these used 15 vCPU-minutes."]}}